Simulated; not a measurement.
{"formula": "Hf2TeS6", "space_group": "C2/m", "property": "point defect", "of": {"defect": "Hf vacancy"}, "method": {"name": "r²SCAN+rVV10 supercell at one k-point, searched from several starting structures in PBEsol, corrected for its size, and set against HSE06's band edges", "program": "VASP 6.6.1, with our DFT code for the band edges and the permittivity, and pydefect 0.10.1 for the correction"}, "notes": ["Charges from +4 to −4 were calculated, in a supercell of 54 atoms whose images lie 11.0 Å apart. There, at one mean-value k-point, away from Γ, VASP relaxed 70 defect structures with PBEsol, and then, with r²SCAN+rVV10, the best at each charge that the defect held. A relaxation stops, often at its first step in the second functional, once it is predicted to gain under 4 meV more in the first or 8 meV in the second, and that gain is counted. One that runs out of steps may have up to 50 meV left. The size correction (after Kumagai and Oba) uses a static permittivity of 5 to 137 by axis.", "The remaining notes are on the crystal's structure and ground state.", "The gap in r²SCAN+rVV10 is typically 20 to 30% too narrow, by our tests."], "caution": "Some of these results are doubtful; see the notes after them.", "values": {"host_band_gap_eV": 1.75, "stable_charges": [4, 0, -4], "transition_levels": [{"charges": "+4/0", "above_valence_band_eV": null, "below_conduction_band_eV": null}, {"charges": "0/-4", "above_valence_band_eV": null, "below_conduction_band_eV": null}], "formation_energy_with_fermi_level_at_valence_band_top_eV": {"+4": null, "+3": null, "+2": null, "+1": 1.34, "0": 1.33, "-1": 2.84, "-2": 3.86, "-3": 5.15, "-4": null}, "formation_energy_with_fermi_level_in_mid_gap_eV": 1.33, "growth_for_these_energies": {"favours_the_defect": "most", "chemical_potentials_from_elements_at_0_K_eV": {"Hf": -5.57}, "in_equilibrium_with": ["the phases into which the crystal would decompose, in its place", "elemental S", "solid HfS₃ from the Materials Project"]}, "opposite_growth": {"chemical_potentials_from_elements_at_0_K_eV": {"Hf": -5.11}, "in_equilibrium_with": ["the phases into which the crystal would decompose, in its place", "solid HfS₃ from the Materials Project", "solid HfS₂ from the Materials Project"], "adds_to_formation_energy_eV": 0.46}}, "structure": {"cell": {"a": 16.123, "b": 3.676, "c": 7.354, "beta": 102.36}, "sites": [["Hf", "4i", 0.3307, 0, 0.6625], ["Te", "2a", 0, 0, 0], ["S", "4i", 0.1673, 0, 0.0951], ["S", "4i", 0.1698, 0, 0.5785], ["S", "4i", 0.4932, 0, 0.7389]], "relaxed_in": "r²SCAN+rVV10", "starting_structure": "a calculated one from the Alexandria database"}, "ground_state": {"method": "r²SCAN+rVV10", "program": "our DFT code", "energy_above_hull_meV_per_atom": 71, "magnetic_order": "none"}, "notes_on_the_results": {"notes": ["Aligned by the mean electrostatic potential, HSE06's valence-band top lies 0.18 eV below r²SCAN+rVV10's, and its conduction-band bottom 0.21 eV above r²SCAN+rVV10's, whose gap is 1.36 eV with the supercell's settings. These values leave out spin–orbit coupling, which hardly changes the ground state's gap. Unless it is said below, a deep level stays put while those edges move, so its depth changes by that edge's shift.", "At a charge of −4, its 6 nearest S (at first 2.55 Å away) move about 0.1 Å outwards. At a charge of 0, one S atom nearby moves 2.4 Å, into the empty site, and then has 2 S at 2.10 Å. At a charge of +4, one S atom nearby moves 2.7 Å, into the empty site, and then has 2 S at 2.06 to 2.14 Å, and 6 atoms have between them formed 4 S–S bonds of 2.04 to 2.14 Å.", "At a charge of −2 it or the atoms near it can rearrange, but the best such structure that was found misses being stable by 0.30 eV where it comes nearest: one S atom nearby moves 1.0 Å towards the site, and then has 1 S at 2.08 Å, while 2 other S atoms move 0.5 to 0.6 Å.", "These energies put the crystal 71 meV per atom above its competing phases of other formulas, so it is taken as level with them, which narrows the chemical potentials' range or fixes them.", "At a charge of −2 or above, the vacancy's holes can bond the anions around it in many ways. So further starting structures brought those anions together, or moved one towards the empty site. The most promising new structures, if any, were also relaxed in r²SCAN+rVV10, and count where it finds them clearly lower. A still lower one isn't ruled out. Not every starting structure settled in the search for a distortion that traps a hole at a charge of −4, so a lower state at a charge of −3 may have been missed.", "Where this defect's charge is +4, +3, +2 or +1, an atom has left its site, or a carrier lies some way off, so the defect has no clear centre. The size correction's point charge is then put at whichever of several places, among the defect's parts, makes the correction largest. One point charge describes so extended a defect only roughly, so those energies and their levels are less sure.", "With the Fermi level near enough to the valence-band top, or near enough to the conduction-band bottom, its energy may be below zero, and if so it would form until it had pushed the Fermi level back. No growth is in equilibrium with so unstable a crystal. Its own atoms' chemical potentials are on average 0.07 eV higher than those that are used, and one element's may be many times that, which would shift the formation energies, but not the levels.", "The size correction reaches 1.9 eV, so the energy at a charge of +4 and +3 is less sure. Only the nearest neighbours are listed, so longer bonds may be left out.", "At one or more charges, the potentials at the distant atoms, on which the correction for the supercell's size is aligned, disagree among themselves. So that correction is unusually uncertain there, and the values that it's likeliest to spoil aren't given."], "on_the_method": {"known_error": "This sort of defect wasn't checked systematically, but donors' levels deeper than 0.1 eV were 0.4 eV from measured ones on average, and anion vacancies' 0.6 eV; formation energies were 0.5 eV off for Schottky and Frenkel pairs, nearly all in halides, and a like calculation of neutral oxygen vacancies was 0.8 eV off."}}, "run_times": {"this_property": ["Our DFT code, r²SCAN single point, 2 runs (9 atoms): 9 s (36 k-points) and 13 s (200 k-points) on 4 vCPUs (AMD EPYC).", "Our DFT code, r²SCAN single point with band energies, 3 runs (9 atoms, 36 k-points): from 11 s (bands at 25 k-points) to 22 s (bands at 110 k-points) on 4 vCPUs (AMD EPYC), summing to 48 s.", "Our DFT code, HSE06 single point with band energies (9 atoms, 80 k-points, bands at 4 k-points): 97 s on 16 vCPUs (AMD EPYC).", "Our DFT code, r²SCAN single point with band energies (9 atoms, 96 k-points, bands at 4 k-points): 18 s on 4 vCPUs (Intel Xeon).", "Our DFT code, r²SCAN DFPT Γ-point phonons, permittivity and Born charges with their ground state (9 atoms, 80 k-points, further k-points of its own for the field's response): 38 s on 16 vCPUs (AMD EPYC).", "Our DFT code, r²SCAN DFPT Γ-point phonons with their ground state (9 atoms, 288 k-points): 74 s on 16 vCPUs (Intel Xeon).", "pydefect, finite-size charge corrections, 69 runs: 2 to 4 s each on 4 vCPUs, summing to 3.5 min.", "Its runs, timed or not, include those on the perfect crystal, and any on an element, but not those behind its hull of competing phases."]}}